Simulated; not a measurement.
{"formula": "Ca3Pd2P4", "space_group": "C2/m", "property": "plasma frequency and Fermi velocity", "method": {"name": "r²SCAN", "program": "The DFT code and BoltzTraP2 26.3.1", "known_error": "In our tests on 28 metals, its plasma frequencies missed the measured ones by 13% in the median and were mostly too high, most of all in the magnets Fe and FeSn, at 1.7 and 2.6 times the measured."}, "notes": ["BoltzTraP2 interpolated the bands from 353 irreducible k-points. The sums over the Fermi surface are at 300 K, without spin–orbit coupling. The plasma frequency is Drude's, unscreened. All electrons are taken to have one mean free path λ, which isn't calculated. Correlations that make electrons heavier are left out."], "structure": {"cell": {"a": 10.723, "b": 4.12, "c": 7.989, "beta": 99.3}, "sites": [["Ca", "2a", 0, 0, 0], ["Ca", "4i", 0.3352, 0, 0.3314], ["Pd", "4i", 0.389, 0, 0.7209], ["P", "4i", 0.054, 0, 0.3919], ["P", "4i", 0.277, 0, 0.9449]], "relaxed_in": "r²SCAN", "starting_structure": "a calculated one from the Alexandria database"}, "values": {"plasma_frequency_eV": 3.47, "rms_fermi_velocity_1e5_m_per_s": 5.12, "resistivity_times_mean_free_path_1e-16_ohm_m2": 24.4, "lowest_plasma_frequency_eV": 1.81, "highest_plasma_frequency_eV": 4.79, "resistivity_times_mean_free_path_along_best_axis_1e-16_ohm_m2": 15.5, "resistivity_times_mean_free_path_along_worst_axis_1e-16_ohm_m2": 63.6}, "ground_state": {"method": "r²SCAN", "program": "dft", "energy_above_hull_meV_per_atom": 10, "magnetic_order": "none"}, "notes_on_the_results": {"notes": ["The plasma frequency is 4.79 eV along b, 3.17 at 4° from [10−1] and 1.81 at 21° from [101], with a root mean square of 3.47. On their own k-mesh, these sums have 0.34 states per eV and atom at the Fermi level.", "The resistivity times λ is 15.5 × 10⁻¹⁶ Ω m² along b, 23.6 at 13° from [10−1] and 63.6 at 20° from the normal to the ab plane, with a harmonic mean of 24.4."]}, "run_times": {"this_property": ["r²SCAN single point with band energies, 3 runs (9 atoms, 240 k-points): from 10 s (bands at 320 k-points) to 13 s (bands at 353 k-points) on 16 vCPUs (AMD EPYC), summing to 34 s.", "BoltzTraP2, band interpolation and Boltzmann transport, 2 runs (9 atoms, 3 bands): 3 s (128 irreducible k-points) and 4 s (353 irreducible k-points) on 4 vCPUs (AMD EPYC).", "Together these used 9.5 vCPU-minutes."]}}